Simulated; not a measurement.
{"film": "amorphous In–Ga–Zn oxide (In:Ga:Zn = 3:2:1)", "defect": "one added F", "series": "Added F atoms in amorphous In–Ga–Zn oxide (In:Ga:Zn = 3:2:1), from site to site", "method": "Plane-wave PAW DFT in our DFT code, at the one k-point (¼, ¼, ¼) and at the film's own fixed lattice. r²SCAN found the structures, with the middle of a smooth cutoff at 330 eV in the searches and then at 540 eV. HSE06, DD-PBE0 and HISS are single points at those structures, at 510 eV. DD-PBE0 has 1/ε∞ = 0.267 of exact exchange, by the film's calculated ε∞, and HISS is a double range-separated hybrid. An even number of electrons was relaxed without spin, and then tested for a lower magnetic state in r²SCAN, but not in the hybrids. \"HSE06, relaxed\" is no single point, but has each structure converged again in HSE06. At each charge DFT relaxed starting structures about the site. Where a first round of those gave a form of the wanted sort, with an even number of electrons, a learned potential proposed more. The lowest form of that sort was taken, which needn't be the lowest in the cell. Where hops were searched, it then settled, step by step, into any lower minimum that it reaches with its charge kept, either over less than 0.2 eV or, if that minimum is no hop away, by a way no higher than its lowest hop. The film wasn't annealed about it. Only the ion F⁻ was searched, between the film's atoms or in the place of an O that it pushes out. The first starts lay within about 3.5 Å of the chosen O, and were followed wherever they relaxed to. A formation energy has the Fermi level at the same method's conduction edge, counts F from ½F₂ at rest, and has Kumagai and Oba's correction for a charge's images. The edges are from a 2×2×2 mesh through Γ. Electrons that spread over more than a quarter of the atoms are the band's, and give no value. Atoms' charges and spins, lengths and harmonic wavenumbers are r²SCAN's, the last with all but the defect's own atoms held. A free energy adds the ideal gases, those atoms' modes and an O₂'s spin states, less the chosen O's three modes for each O of the film that those atoms include or replace, and no other change in the film's vibrations or edges. To see whether the glass itself had relaxed, each of r²SCAN's forms was undone and relaxed, which can miss a gain. A form one hop away wasn't, and may include one. It's the end of a hop that was recorded, and others may end lower. In, Ga and Zn count as bonded to O, F or N within 2.65, 2.35 and 2.5 Å, and to Cl within 0.35 more. Two anions are bonded within 2.1 Å, or 2.3 with Cl. A metal's count of O leaves out an added O₂. Its bond to O is broken or made if it passes that length by 0.15 Å on both sides. Coordinates are in Å from the middle of the defect's anions, or from the O that has most of a lone hole, as are a form's distances to the chosen site and to other forms. The film's change leaves out any atom that is added or taken out, with its bonds.", "film's_making": "The film is modelled by 8 cubic, periodic and stoichiometric cells of 174 atoms, with no surface and no hydrogen of their own. A learned potential cooled each from a melt, at 10 K/ps from 1,900 to 700 K, at no pressure. r²SCAN relaxed the cells to zero pressure, though a cube keeps a shear stress of about 1 GPa, and aged them: it put a vacancy (neutral, and +2) or a proton at each O, or a hydride beside each metal atom, relaxed, undid that and relaxed again, and kept any form that was over 0.04 eV lower with no O–O or metal–metal bond. A wider search can still find lower ones. A sputtered or ALD film isn't made so, and its structure may differ.", "known_errors": "At 30 sites of ten such defects in three compositions, r²SCAN's search was repeated with up to twice the starts and other random shakes. Of their 55 forms, 51 kept their energy within 0.05 eV. The other four differed by 0.3 to 0.5 eV (20 to 35% of r²SCAN's mean gap), two each way, so a search can miss a lower form. In cells four times as large, relaxed again in r²SCAN at the lower cutoff and with no new search, 55 formation energies moved by 0.13 eV, and 39 levels by 0.12 (root mean squares; both about 9% of that gap). Those of charged added O, of two holes and of two trapped electrons moved by up to 0.5. At the same structures, 16 r²SCAN levels differed in VASP by 0.04 eV, and 47 formation energies by 0.08 (root mean squares; 3 and 6% of that gap).", "lab_check": "No energy or level of this defect in an amorphous film was compared with a measurement, so those and their trends with composition are unchecked. In crystals, the enthalpies of making ZnF₂ and GaF₃ from their metals' oxides and F₂, with O₂ given off, were compared with measured ones, at 298 K and with r²SCAN's harmonic modes. HSE06's were 2.5% off (0.05 eV for each F; a root mean square), within our bar of 0.2 eV, r²SCAN's and DD-PBE0's 3%, and HISS's 6%. HSE06's gap of amorphous InGaZnO₄ is 21% under measured ones, and DD-PBE0's and HISS's are 8 to 9% over.", "cell": {"atoms": "In36 Ga24 Zn12 O102", "side_Å": 13.09, "film's_density_g/cm³": 6.15}, "site": "cell 6, site 150, an O that was chosen at random, apart from its cell's others", "cell's_gap_eV": {"r²SCAN": 1.32, "HSE06": 2.42, "DD-PBE0": 3.28, "HISS": 3.38, "HSE06, relaxed": 2.48}, "calculated_static_permittivity_in_the_correction": 14.0, "charges": [{"charge": "−1", "starting_structures": "45", "it_is": "a fluoride ion", "its_anions": [{"atom": "F", "its_metals_(and_how_many_O_each_has)": "In at 2.17 Å (5 O), In at 2.17 Å (5 O)", "Bader_charge_e": -0.81}], "from_the_chosen_site_Å": 4.64, "film's_change": {"furthest_move": "O by 0.97 Å", "move_over_0.5_Å": "1 O", "bonds_made": "1 Ga–O"}, "atoms_within_3.5_Å_xyz": "F 0.00 0.00 0.00; In -1.17 -1.36 -1.21; In 1.84 1.08 0.38; O -2.50 0.18 -0.95; O 2.45 -1.06 0.70; O 0.70 -2.45 -1.16; O 0.90 1.63 2.14; O 2.16 0.77 -1.71; Ga 1.36 -2.52 0.54; O -1.48 -0.40 2.50; O -0.17 -0.54 -3.00; O -2.09 -2.26 0.58; O -0.62 3.06 -0.19; In -2.98 0.16 1.23; In 1.99 -1.20 -2.32; In -2.11 2.20 -1.42; Ga -0.37 0.90 3.24; O 0.45 -2.66 2.13", "its_own_atoms'_wavenumbers_cm⁻¹": [415, 229, 155], "formation_energy_eV": {"r²SCAN": -3.52, "HSE06": -3.43, "DD-PBE0": -3.83, "HISS": -4.04, "HSE06, relaxed": -3.47}, "of_which_the_images'_correction_in_r²SCAN_eV": 0.09, "to_add_for_a_free_energy_eV": {"against": "1 bar of F₂", "100 °C": 0.31, "250 °C": 0.43}}], "note_on_the_runs": "A run of rough relaxations has up to four, with the time of all and the steps of the longest.", "run_times": ["rough r²SCAN relaxations of a search, in our DFT code, 13 runs (174 to 175 atoms): 160 to 2,031 s each on 4 vCPUs (AMD EPYC, Intel Xeon).", "relaxations with a learned potential, and not DFT (175 atoms): 9 s on one shared H100.", "r²SCAN relaxation and single point, in our DFT code, 2 runs (174 to 175 atoms): 265 to 1,057 s each on 8 vCPUs (AMD EPYC, Intel Xeon).", "single points in HSE06, DD-PBE0, HISS, with the search for lower states, in our DFT code (175 atoms): 61 s on one H100.", "HSE06 relaxation and single point, in our DFT code (175 atoms): 24 s on one H100.", "r²SCAN force constants by finite differences, in our DFT code, 2 runs (174 to 175 atoms): 167 to 277 s each on 8 vCPUs (AMD EPYC).", "the molecule F₂ in each method, with its modes, in our DFT code (2 atoms): 270 s on 8 vCPUs (AMD EPYC).", "rough r²SCAN relaxations of a search, in our DFT code (174 atoms): 59 s on 8 vCPUs (AMD EPYC).", "single points in HSE06, DD-PBE0, HISS, with the search for lower states, in our DFT code (174 atoms): 38 s on one H200.", "HSE06 relaxation and single point, in our DFT code (174 atoms): 22 s on one H200.", "single points in r²SCAN, HSE06, DD-PBE0, HISS, with the search for lower states, in our DFT code (174 atoms): 124 s on one H200.", "single points in HSE06, with the search for lower states, in our DFT code (174 atoms): 36 s on one H200."]}